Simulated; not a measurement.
{"formula": "Cu2MnSe4", "space_group": "Imma", "property": "electric field gradients and quadrupole couplings", "method": {"name": "r²SCAN", "program": "dft", "known_error": "In our tests on 74 crystals, none a known magnet or with a U, 83 quadrupole couplings lay typically 10% from the measured ones, but small ones can be far off, and in four salts with nearly degenerate d orbitals Fe's Mössbauer splittings were mostly 1.6 to 3 times too large."}, "notes": ["The gradients are for atoms at rest. Vzz is the tensor's principal value of largest size. A coupling is the size of eQVzz/h, for the isotope's tabulated quadrupole moment Q (Stone, IAEA, INDC(NDS)-0833, 2021). A site's number counts its element's sites in the structure's order.", "The gradients are those of the magnetic state, whose order, uneven filling of the orbitals or slight distortion can give a site a gradient or an asymmetry that the structure's symmetry forbids. Where it makes a site's atoms differ, the largest is given. An NQR line leaves out the hyperfine field of that order, which would split it.", "The remaining notes are on the crystal's structure and ground state.", "Without a U, r²SCAN can turn an insulating sulfide or selenide with moments into a metal, as r²SCAN did GaV₄S₈ in our tests, though most such metals had no gap in HSE06 either.", "r²SCAN can give a metal moments that are too large, or that the real one lacks, and can choose the wrong order."], "caution": "Some of these results are doubtful; see the notes after them.", "structure": {"cell": {"a": 7.075, "b": 7.156, "c": 10.93}, "sites": [["Cu", "4a", 0, 0, 0], ["Cu", "4e", 0, 0.25, 0.6069], ["Mn", "4c", 0.25, 0.25, 0.25], ["Se", "8h", 0, 0.0086, 0.2541], ["Se", "8i", 0.2287, 0.25, 0.0189]], "relaxed_in": "r²SCAN", "starting_structure": "a calculated one from the Alexandria database"}, "values": {"sites": {"Cu1": {"Vzz_1e21_V_per_m2": -4.33, "asymmetry": 0.05, "Vzz_axis": "along c", "isotope": "63Cu", "quadrupole_coupling_size_MHz": 23.0, "highest_NQR_line_MHz": 11.5}, "Cu2": {"Vzz_1e21_V_per_m2": -1.51, "asymmetry": 0.34, "Vzz_axis": "along b", "isotope": "63Cu", "quadrupole_coupling_size_MHz": 8.05, "highest_NQR_line_MHz": 4.1}, "Mn": {"Vzz_1e21_V_per_m2": 0.94, "asymmetry": 0.09, "isotope": "55Mn", "quadrupole_coupling_size_MHz": 7.5, "highest_NQR_line_MHz": 2.25}, "Se1": {"Vzz_1e21_V_per_m2": -7.64, "asymmetry": 0.02}, "Se2": {"Vzz_1e21_V_per_m2": 6.03, "asymmetry": 0.16}}}, "ground_state": {"method": "r²SCAN", "program": "dft", "energy_above_hull_meV_per_atom": 50, "magnetic_order": "ferromagnetic"}, "notes_on_the_results": {"notes": ["By Löwdin's projections, Cu1's d orbitals hold 9.58 electrons, and dxy + dx²−y² − (dxz + dyz)/2 − dz² is −0.23, with z along the axis of Vzz; Cu2's d orbitals hold 9.69 electrons, and dxy + dx²−y² − (dxz + dyz)/2 − dz² is −0.03, with z along the axis of Vzz. These counts move charge from anions to cations, so they compare only between sites with like neighbours, and to about 0.03 electron. A positive imbalance makes Vzz more positive, but uneven p orbitals, which aren't counted, often outweigh it.", "At Mn, Se1 and Se2, a coarser mesh of k-points may change the gradient by up to a quarter, or by 0.04 × 10²¹ V/m² where it is small."]}, "run_times": {"this_property": ["r²SCAN single point with electric field gradients, 2 runs (14 atoms, spin-polarised): 37 s (300 k-points) and 83 s (9×9×9 k-mesh) on 16 vCPUs (AMD EPYC).", "r²SCAN single point (14 atoms, 384 k-points, spin-polarised): 91 s on 16 vCPUs (Intel Xeon).", "Together these used 56 vCPU-minutes."]}}